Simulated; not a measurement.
{"formula": "Ir2ZnGe", "space_group": "P4/mmm", "property": "optical response and colour of a metal", "method": {"name": "r²SCAN", "program": "dft", "known_error": "In our tests on 21 metals, its reflectance near 633 nm missed the measured one by 4 percentage points in the median, but by 19 to 28 in copper, TiN and AuAl₂, and in an earlier test by 38 in VN."}, "notes": ["The spectrum is that of independent particles, without local fields or spin–orbit coupling. The free electrons' damping isn't calculated, but taken as 0.1 eV. The transitions between bands are smeared by 0.1 eV, and their lifetimes, which would smooth peaks and dips, are left out.", "A reflectance is a flat surface's at normal incidence, and the colour is that of its mirror reflection in daylight. They and ε are means over polarisations. The film is free-standing and has that mean ε, and the sunlight is AM1.5G. The sphere is far smaller than the wavelength, and a value for a range is a mean over photon energy.", "The lowest plasmon is taken as the first energy at which ε₁ rises through zero with an ε₂ under 2, or under 5 if that zero is sharp. The strongest peak of energy loss can lie far higher. Over 8 eV ε₁ often grazes zero, so the plasmon can be many eV wide, and another zero could have counted. Its energy hasn't been tested against measurement."], "structure": {"cell": {"a": 4.225, "c": 3.094}, "sites": [["Ir", "2e", 0, 0.5, 0.5], ["Zn", "1a", 0, 0, 0], ["Ge", "1c", 0.5, 0.5, 0]], "relaxed_in": "r²SCAN", "starting_structure": "a calculated one from the Alexandria database"}, "values": {"unscreened_plasma_energy_of_free_electrons_eV": 4.92, "least_unscreened_plasma_energy_over_polarisations_eV": 4.67, "polarisation_of_plasmon_and_onset": "along c", "lowest_plasmon_eV": 20.1, "interband_onset_eV": null, "reflectance_percent": {"450 nm": 50, "550 nm": 51, "633 nm": 51, "650 nm": 52}, "permittivity_at_633_nm": {"ε1": 3.7, "ε2": 20}, "interband_ε2": {"0.5 eV": 29, "0.75 eV": 26, "1 eV": 24, "1.25 eV": 22, "1.5 eV": 21, "2 eV": 19, "3 eV": 16, "5 eV": 8.6}, "colour_CIELAB": {"L*": 77, "a*": 0, "b*": 1, "C*": 1}, "sunlight_absorbed_by_an_opaque_piece_percent": 44, "daylight_through_a_10_nm_film_percent": 23, "width_of_hyperbolic_range_eV": 0.0, "absorption_of_a_small_sphere_in_water_um2_per_um3": {"400 to 700 nm": 13, "700 to 1350 nm": 5.7}, "mean_interband_ε2_from_800_to_2500_nm": 23}, "ground_state": {"method": "r²SCAN", "program": "dft", "energy_above_hull_meV_per_atom": 112, "magnetic_order": "none"}, "notes_on_the_results": {"notes": ["The free electrons' plasma energy is 4.92 eV (4.7 across c and 5.4 along c). The plasmon is given for light polarised along c, where the crystal conducts best. That polarisation's ε₁ first rises through zero at 2.05 eV, but with an ε₂ of 18 that is too damped to count as a plasmon. The lowest zero that is sharp, or has little loss, is the plasmon at 20.10 eV.", "Up to 8 eV, the mean ε₂ of the transitions between bands has a local peak of 11 at 6.8 eV. For light polarised along c, the ε₂ of the transitions between bands is already over 1 at 0.3 eV, the lowest energy that is looked at, so no onset is given. A clear window, in which it stays under 1 just above the plasmon, is looked for only where the plasmon lies under 5 eV.", "At 633 nm, by axis, ε is 6.0 + 21i across c and −0.87 + 19i along c. Depending on the polarisation, it reflects 50% across c and 53% along c, a contrast of 3 points.", "The absorption of a small sphere of it in water has no strong, clear peak between 0.5 and 5 eV, but rises to 45 μm² per μm³ by 5 eV. The sphere's plasmon needs ε₁ near −3.5 and a small ε₂.", "From 1.07 eV to 2.04 eV, ε₁ is negative for one polarisation and positive for another, and that is the widest of several such stretches. But to count as hyperbolic it has to be larger in size than ε₂ in both, and no such range is 0.05 eV wide. Within that stretch it comes nearest at 1.40 eV, where ε is 6.6 + 21i across c and −7.0 + 22i along c.", "The remaining notes are on the crystal's structure and ground state.", "Another structure of this formula, one built by analogy with a form of Rh₂ZnGe, in space group Fm-3m, lies 16 meV per atom below the crystal."]}, "run_times": {"this_property": ["r²SCAN single point with independent-particle optics (4 atoms, 1,000 k-points, 60 bands, k·p interpolation between the k-points): 58 s on 4 vCPUs (Intel Xeon)."]}}